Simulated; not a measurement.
{"formula": "La6RuIrAu2", "space_group": "P2_1/c", "property": "Mössbauer parameters", "of": {"nucleus": "197Au"}, "method": {"name": "r²SCAN", "program": "dft", "known_error": "Those of linear gold(I) were 11 to 38% too small, and those of square-planar gold(III) up to 1.9 mm/s off, most of all where the measured one is near zero."}, "notes": ["Spin–orbit coupling is left out, which can move the gradients at and beside Ir and Au. In our tests it moved some heavy elements' by next to nothing, and Bi's in Bi₂Se₃ by over half.", "The line was fitted to shifts from −1.47 to +2.45 mm/s, so one outside that range may be further off."], "structure": {"cell": {"a": 7.164, "b": 7.877, "c": 12.965, "beta": 123.33}, "sites": [["La", "4e", 0.1112, 0.0365, 0.248], ["La", "4e", 0.2475, 0.6877, 0.0681], ["La", "4e", 0.3822, 0.1837, 0.0676], ["Ru", "2a", 0, 0, 0], ["Ir", "2d", 0.5, 0, 0.5], ["Au", "4e", 0.2969, 0.1034, 0.7508]], "relaxed_in": "r²SCAN", "starting_structure": "a calculated one from the Alexandria database"}, "values": {"sites": {"Au": {"isomer_shift_mm_per_s": null, "quadrupole_splitting_mm_per_s": -1.09, "Vzz_1e21_V_per_m2": -9.68, "asymmetry": 0.61, "Vzz_axis": "at 88° to its shortest bond (to La)"}}}, "ground_state": {"method": "r²SCAN", "program": "dft", "energy_above_hull_meV_per_atom": 29, "magnetic_order": "none"}, "notes_on_the_results": {"notes": ["The parameters are for atoms at rest. Velocities are for the γ ray of 77.3 keV. The splitting has the sign of eQVzz, for the ground level's tabulated quadrupole moment Q of +547 mb (Stone, IAEA, INDC(NDS)-0833, 2021).", "At Au the isomer shift comes out as +7.57 mm/s.", "By Löwdin's projections in the DFT code, Au's d orbitals hold 9.59 electrons, and dxy + dx²−y² − (dxz + dyz)/2 − dz² is −0.02, with z along the axis of Vzz. These counts move charge from anions to cations, so they compare only between sites with like neighbours, and to about 0.03 electron. A positive imbalance makes Vzz more positive, but uneven p orbitals, which aren't counted, often outweigh it.", "The isomer shift is against a source in Pt, from the density at the nucleus by a straight line that is fitted to the measured shifts of 12 sites. It misses those by nearly a fifth of their range, so the shift isn't given as a value."]}, "run_times": {"this_property": ["r²SCAN single point with electric field gradients (20 atoms, 288 k-points): 5.5 min on 16 vCPUs (Intel Xeon).", "r²SCAN single point with electric field gradients on a coarser k-mesh as a check (20 atoms, 150 k-points): 5.4 min on 4 vCPUs (Intel Xeon).", "r²SCAN single point (20 atoms, 150 k-points): 31 s on 16 vCPUs (AMD EPYC).", "Together these used 2.0 vCPU-hours."]}}